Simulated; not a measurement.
{"formula": "Rh2ZrSb", "space_group": "P6_3/mmc", "property": "orbital make-up of the electronic states", "method": {"name": "r²SCAN, with Löwdin's projections of the states", "program": "our DFT code", "known_error": "In our tests on 61 crystals, our DFT code and VASP agreed within 0.05 eV on a centre and 1 point on a share nine times in ten, but another choice of orbitals often changes a share by 10 to 60% of itself, and typically moves a centre by 0.1 eV, or by 0.3 for an early metal's d and 0.7 for a metal's p."}, "notes": ["Our DFT code projects the states on free atoms' orbitals, made orthogonal by Löwdin's method, and our own script averages over energy, so counts and shares are approximate.", "A shell's centre is the mean energy of the middle 80% of its filled states, over all its element's atoms, and its marks are the means around their 10% and 90% points. Its count includes its share of the bonds, so a formally empty shell has one too.", "Energies are from the Fermi level, and states are counted down to −12 eV, or −17 for Zr 4d, Sb 5s and Sb 5p. A shell may have gaps between its marks, so its centre is a mean and needn't be a level. Weight in a distant band can pull a mark far out, and the centre too.", "Densities of states are of both spins, and are converged to about 5%, except beside narrow peaks and in dips. Those at the Fermi level are averaged over about 0.1 eV, so beside a steep edge they take in its tail.", "The rest of the states lies in shells that aren't named, such as most elements' outer s, or in no orbital, as between the atoms. Most metals' empty p shells aren't projected on, so their neighbours' counts and shares take in part of that weight.", "These states are calculated without spin–orbit coupling, which would split Sb 5p."], "values": {"filled_shells": {"Rh 4d": {"electrons_per_atom": 8.4, "centre_eV": -2.68, "lower_mark_eV": -4.8, "upper_mark_eV": -1.0}, "Zr 4d": {"electrons_per_atom": 2.9, "centre_eV": -2.26, "lower_mark_eV": -5.5, "upper_mark_eV": -0.3}, "Sb 5s": {"electrons_per_atom": 1.5, "centre_eV": -10.61, "lower_mark_eV": -11.2, "upper_mark_eV": -5.8}, "Sb 5p": {"electrons_per_atom": 3.4, "centre_eV": -4.23, "lower_mark_eV": -6.0, "upper_mark_eV": -0.8}}, "states_at_the_fermi_level_per_eV_per_atom": 0.55, "mean_states_per_eV_per_atom_in_ranges_from_the_fermi_level": {"−1.5 to 0 eV": 0.89, "−0.3 to 0 eV": 0.67, "0 to 0.3 eV": 0.32, "0 to 1.5 eV": 0.44}, "shares_at_the_fermi_level_percent": {"Zr 4d": 36, "Rh 4d": 32, "Sb 5p": 18, "Sb 5s": 1, "the rest": 13}, "states_at_the_fermi_level_per_eV_per_atom_of_its_element": {"Rh 4d": 0.35, "Zr 4d": 0.78, "Sb 5s": 0.012, "Sb 5p": 0.4}}, "structure": {"cell": {"a": 4.355, "c": 8.698}, "sites": [["Rh", "4f", "1/3", "2/3", 0.589], ["Zr", "2c", "1/3", "2/3", 0.25], ["Sb", "2a", 0, 0, 0]], "relaxed_in": "r²SCAN", "starting_structure": "a calculated one from the Alexandria database"}, "ground_state": {"method": "r²SCAN", "program": "our DFT code", "energy_above_hull_meV_per_atom": 112, "magnetic_order": "none"}, "notes_on_the_results": {"notes": ["Within 1.5 eV of the Fermi level the density of states, per eV and atom and averaged over about 0.1 eV, is highest (1.56) at −0.75 eV. It stays above half of that from −0.93 to −0.48 eV. Within 1.5 eV of the Fermi level it is lowest (0.17) at +0.60 eV."]}, "run_times": {"this_property": ["Our DFT code, r²SCAN single point with density of states (8 atoms, 400 k-points, 2,312-point k-mesh for the density of states): 71 s on 4 vCPUs (Intel Xeon)."]}}